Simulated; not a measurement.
{"formula": "NiRhCuZn", "space_group": "F-43m", "property": "vacancy", "of": {"defect": "Zn vacancy", "charge": 0}, "method": {"name": "r²SCAN supercell, relaxed in a fixed cell", "program": "dft", "known_error": "In 25 pure metals the vacancy's energy was 0.3 eV from the measured one on average and up to 1.1 eV off; no alloy or metallic compound was checked, and of magnetic compounds only two oxides, whose O vacancies were 0.3 and 0.9 eV too high."}, "notes": ["It is in a ferromagnetic supercell of 64 atoms that repeats every 10.1 Å.", "In the compound the chemical potential of Zn is at most its element's, and wherever it is lower, the vacancy costs less by as much.", "The remaining notes are on the crystal's structure and ground state.", "r²SCAN can give a metal moments that are too large, or that the real one lacks, and can choose the wrong order."], "caution": "Some of these results are doubtful; see the notes after them.", "values": {"formation_energy_with_its_atom_put_in_its_element_eV": 1.4, "the_same_with_no_atom_moved_eV": 2.9, "element_as": "hcp Zn (space group P6_3/mmc)", "change_of_net_moment_muB": -0.2}, "structure": {"cell": {"a": 5.808}, "sites": [["Ni", "4a", 0, 0, 0], ["Rh", "4b", 0.5, 0.5, 0.5], ["Cu", "4c", 0.25, 0.25, 0.25], ["Zn", "4d", 0.75, 0.75, 0.75]], "relaxed_in": "r²SCAN", "starting_structure": "a calculated one from the Alexandria database"}, "ground_state": {"method": "r²SCAN", "program": "dft", "energy_above_hull_meV_per_atom": 102, "magnetic_order": "ferromagnetic"}, "notes_on_the_results": {"notes": ["The energy with no atom moved is rough, since it adds the gain by relaxing as found on the relaxation's coarser k-points.", "Relaxing moves the nearest atoms: 4 Ni by 0.14 Å outwards; 4 Rh by 0.82 Å inwards; 6 Cu by 0.18 Å outwards. The distances that shorten by 0.4 Å or more, to under 3.6 Å, are 6 Rh–Rh from 4.11 to 2.76 Å.", "The final run's finer k-points raised the vacancy's energy by 0.09 eV, which is included. One Cu lies 6.5 Å away, about as far as the supercell reaches, yet its bond to one Zn, which is 4.1 Å from the defect, goes from 2.90 to 3.04 Å. So the distortion may be that of the defect and its copies together, and a lone one's may differ. A learned potential (PET-OMat) gave DFT its first guess. It also pushed the atoms around this vacancy to look for other minima, and the lowest that it reached in that way led DFT to a higher form. From the undistorted crystal, DFT reached the same energy. Also relaxed: the same site from a pushed guess, 0.23 eV higher (its largest move is Rh's 2.49 Å and its shortest new contact is Rh–Rh at 2.56 Å). That comparison is only on the relaxation's coarser k-points."]}, "run_times": {"this_property": ["The learned potential PET-OMat, relaxations of a supercell with a vacancy (63 atoms, 1 defect position): 77 s on 16 vCPUs (AMD EPYC).", "r²SCAN relaxation in a fixed cell, 4 runs (3×3×3 k-mesh, spin-polarised): from 97 s (63 atoms, 4 steps) to 4.8 min (63 atoms, 10 steps) on 16 vCPUs (Intel Xeon), summing to 12 min.", "r²SCAN single point, 2 runs (4 atoms, spin-polarised): 12 s (432 k-points) and 32 s (3,456 k-points) on 4 vCPUs (Intel Xeon).", "r²SCAN single point, 2 runs (63 atoms, spin-polarised): 60 s (3×3×3 k-mesh) and 4.5 min (6×6×6 k-mesh) on 16 vCPUs (Intel Xeon).", "Together these used 5.2 vCPU-hours.", "Its runs, timed or not, include those on the perfect crystal, but not any shared ones behind its element's energy."]}}